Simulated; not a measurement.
{"formula": "RbInSiO4", "space_group": "P31c", "property": "Bader charges", "method": {"name": "r²SCAN, with Bader's analysis of the density", "program": "our DFT code", "known_error": "In our tests on over 100 crystals, our DFT code's and VASP's mean charges of an element differed by 0.01 e in the median, and by about 0.3 e at most, in perchlorates, where our DFT code's match a calculation with all the electrons."}, "notes": ["A Bader charge is not an oxidation state: in a salt it's usually smaller, and in an alloy it also counts how the atoms share the space.", "Our own script averages the atoms' charges, and gives any maximum of the density on a bond between two like atoms of a non-metal or metalloid to those atoms.", "The remaining notes are on the crystal's structure and ground state.", "The gap in r²SCAN is typically 20 to 30% too narrow, by our tests."], "values": {"mean_charges_e": {"Rb": 0.88, "In": 1.96, "Si": 3.32, "O": -1.54}, "mean_basin_volumes_Å3": {"Rb": 26.0, "In": 15.0, "Si": 2.8, "O": 18.2}}, "structure": {"cell": {"a": 5.456, "c": 9.342}, "sites": [["Rb", "2a", 0, 0, 0], ["In", "2b", "1/3", "2/3", 0.2041], ["Si", "2b", "1/3", "2/3", 0.8139], ["O", "2b", "1/3", "2/3", 0.9871], ["O", "6c", 0.0504, 0.384, 0.7566]], "relaxed_in": "r²SCAN", "starting_structure": "a calculated one, made by putting other elements into a structure from the Materials Project or the Crystallography Open Database and relaxing it with the learned potential PET-OMat"}, "ground_state": {"method": "r²SCAN", "program": "our DFT code", "energy_above_hull_meV_per_atom": 51, "magnetic_order": "none"}, "notes_on_the_results": {"notes": ["The basins leave out 3% of the cell, where the density is under 0.001 electrons per bohr³."]}, "run_times": {"this_property": ["Our DFT code, r²SCAN single point with Bader charges (14 atoms, 196 k-points): 17 s on 4 vCPUs (AMD EPYC)."]}}